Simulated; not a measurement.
{"formula": "Bi6TiO8(PO4)2", "space_group": "C2", "property": "Seebeck coefficient against doping and temperature", "of": {"carriers": "holes"}, "method": {"name": "Boltzmann equation at a constant relaxation time, on HSE06's bands with spin–orbit coupling, as our own script fitted them to its levels and r²SCAN's", "program": "The DFT code and BoltzTraP2 26.3.1", "known_error": "In our only tests with gaps over 1 eV in r²SCAN, on three oxides and TiCoSb, whose gaps reach 2.2 eV, it fell short of all 14 measured coefficients, typically by a third."}, "notes": ["BoltzTraP2 interpolated the bands from 394 k-points that symmetry leaves distinct, and misses further points near the edges by about 2 meV.", "Each mass is that of one parabolic band with as many holes and the same conductivity or Seebeck coefficient.", "The values without an axis are for grains of all orientations side by side. In so low a symmetry the axes are the conductivity's principal ones, which are found anew at each doping and temperature.", "While one sign of carrier conducts, the coefficient depends on how the relaxation time changes with energy, and not on its length. The second set of values has scattering in proportion to the density of states, which in doped crystals missed measurements by more, nearly always falling short, and sometimes had the wrong sign.", "Doping only moves the Fermi level in the static crystal's bands, which is crude at 10²¹ per cm³. Phonon drag and polarons are left out, and whether the crystal can be so doped or so heated isn't calculated."], "caution": "Some of these results are doubtful; see the notes after them.", "structure": {"cell": {"a": 15.32, "b": 5.401, "c": 11.311, "beta": 132.47}, "sites": [["Bi", "4c", 0.0108, 0, 0.6779], ["Bi", "4c", 0.161, 0.4523, 0.9857], ["Bi", "4c", 0.1615, 0.4982, 0.6524], ["Ti", "2a", 0, 0.0185, 0], ["P", "4c", 0.1421, 0.5344, 0.2712], ["O", "2b", 0, 0.254, 0.5], ["O", "2b", 0, 0.7428, 0.5], ["O", "4c", 0.0671, 0.5187, 0.3156], ["O", "4c", 0.0878, 0.0715, 0.9439], ["O", "4c", 0.1017, 0.7726, 0.1633], ["O", "4c", 0.1143, 0.3101, 0.1638], ["O", "4c", 0.1681, 0.2652, 0.8178], ["O", "4c", 0.1725, 0.7612, 0.8224], ["O", "4c", 0.2253, 0.0567, 0.5912]], "relaxed_in": "r²SCAN", "starting_structure": "a calculated one from the Materials Project"}, "values": {"net_doping_per_cm3": [1e+18, 1e+19, 1e+20, 1e+21], "seebeck_coefficient_microvolt_per_K": {"300 K": [736, 538, 340, 147], "600 K": [798, 599, 401, 204], "900 K": [831, 632, 434, 236]}, "seebeck_coefficient_with_scattering_by_density_of_states_microvolt_per_K": {"300 K": [700, 502, 307, 134], "600 K": [794, 595, 398, 207], "900 K": [838, 640, 442, 246]}, "seebeck_coefficient_by_axis_microvolt_per_K": {"best conducting": {"300 K": [730, 532, 334, 141], "600 K": [782, 584, 385, 186], "900 K": [808, 609, 411, 211]}, "second": {"300 K": [756, 558, 360, 167], "600 K": [832, 634, 436, 240], "900 K": [865, 667, 468, 270]}, "third": {"300 K": [720, 521, 323, 128], "600 K": [772, 574, 375, 176], "900 K": [807, 609, 410, 213]}}, "conductivity_over_relaxation_time_1e18_per_ohm_m_s": {"300 K": [0.0061, 0.061, 0.6, 5.3], "600 K": [0.0046, 0.046, 0.46, 4.3], "900 K": [0.004, 0.04, 0.4, 3.8]}, "conductivity_over_relaxation_time_by_axis_1e18_per_ohm_m_s": {"best conducting": {"300 K": [0.011, 0.11, 1.0, 9.0], "600 K": [0.0075, 0.075, 0.74, 6.8], "900 K": [0.0059, 0.059, 0.58, 5.4]}, "second": {"300 K": [0.005, 0.05, 0.5, 4.7], "600 K": [0.0047, 0.047, 0.47, 4.7], "900 K": [0.0048, 0.048, 0.48, 4.9]}, "third": {"300 K": [0.0027, 0.027, 0.26, 2.2], "600 K": [0.0017, 0.017, 0.17, 1.5], "900 K": [0.0013, 0.013, 0.13, 1.2]}}, "fermi_level_below_the_valence_band_top_eV": {"300 K": [-0.16, -0.1, -0.04, 0.03], "600 K": [-0.38, -0.26, -0.14, -0.01], "900 K": [-0.61, -0.43, -0.25, -0.06]}, "conductivity_mass_in_electron_masses": {"300 K": [4.6, 4.6, 4.7, 5.3], "600 K": [6.1, 6.1, 6.1, 6.5], "900 K": [7.0, 7.0, 7.1, 7.4]}, "seebeck_mass_in_electron_masses": {"300 K": [6.5, 6.5, 6.5, 5.9], "600 K": [5.3, 5.3, 5.3, 5.0], "900 K": [4.5, 4.5, 4.5, 4.3]}, "highest_power_factor_over_relaxation_time_1e10_W_per_m_K2_s": {"300 K": 12, "600 K": 18, "900 K": 21}, "doping_at_that_power_factor_per_cm3": {"300 K": 7e+20, "600 K": 1e+21, "900 K": 1e+21}, "seebeck_coefficient_at_that_power_factor_microvolt_per_K": {"300 K": 181, "600 K": 204, "900 K": 236}, "gap_of_these_bands_eV": 3.77}, "ground_state": {"method": "r²SCAN", "program": "dft", "energy_above_hull_meV_per_atom": 0, "magnetic_order": "none"}, "notes_on_the_results": {"notes": ["The bands are r²SCAN's, corrected by a fit to HSE06's own levels at 60 k-points. Near the edges the fit misses a point that is left out of it by about 20 meV, on average.", "The bands have a gap of 3.77 eV, against a gap of 2.99 eV in r²SCAN with spin–orbit coupling.", "Within 0.3 eV of their top, the valence bands have maxima at Γ (one valley), at a point near k = (0.65, 0.49, −0.18) (4 valleys, in one spin–orbit branch, 0.10 eV lower), at the zone-boundary point k = (0.5, 0.5, 0) (2 valleys, 0.17 eV lower) and at a point near k = (0, 0.42, 0.5) (2 valleys, in one spin–orbit branch, 0.20 eV lower). Here k is in the reciprocal axes of the conventional cell. Near the conduction band's bottom the fit misses one of HSE06's own levels by 41 meV. Valleys with a barrier of under 15 meV between them count as one. Where the coupling parts the spins, a valley that is named for a point may lie beside it.", "The highest power factor is sought among the dopings of 10¹⁷ to 10²¹ per cm³ that give the coefficient the carriers' own sign, and leave the Fermi level within 0.5 eV of the gap. At 600 and 900 K it is still rising at one of those limits.", "The remaining notes are on the crystal's structure and ground state.", "Without spin–orbit coupling, a wide gap in r²SCAN of an oxide of Bi is typically within about 10% of the measured edge of absorption."]}, "run_times": {"this_property": ["r²SCAN+SOC single point with band energies, 11 runs (25 atoms, 24 k-points): from 16 s (bands at 6 k-points) to 2.4 min (bands at 59 k-points) on 16 vCPUs, summing to 16 min.", "Gaussian-process model of a hybrid's correction to the bands, 5 runs: 2 to 7 s each on 4 vCPUs (AMD EPYC), summing to 21 s.", "HSE06+SOC single point with band energies, 8 runs (25 atoms, 12 k-points, light settings): from 2.0 min (bands at 6 k-points) to 6.1 min (bands at 9 k-points) on 32 vCPUs (Intel Xeon), summing to 34 min.", "BoltzTraP2, band interpolation and Boltzmann transport (25 atoms, 38 bands, 394 irreducible k-points): 30 s on 4 vCPUs (AMD EPYC).", "BoltzTraP2, band interpolation and search for valleys (25 atoms, 38 bands, 394 irreducible k-points): 16 s on 4 vCPUs (AMD EPYC).", "Together these used 23 vCPU-hours."]}}